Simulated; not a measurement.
{"formula": "TiCuGa2", "space_group": "P4/mmm", "property": "plasma frequency and Fermi velocity", "method": {"name": "r²SCAN", "program": "The DFT code and BoltzTraP2 26.3.1", "known_error": "In our tests on 28 metals, its plasma frequencies missed the measured ones by 13% in the median and were mostly too high, most of all in the magnets Fe and FeSn, at 1.7 and 2.6 times the measured."}, "notes": ["BoltzTraP2 interpolated the bands from 320 irreducible k-points. The sums over the Fermi surface are at 300 K, without spin–orbit coupling. The plasma frequency is Drude's, unscreened. All electrons are taken to have one mean free path λ, which isn't calculated. Correlations that make electrons heavier are left out."], "structure": {"cell": {"a": 3.898, "c": 3.752}, "sites": [["Ti", "1a", 0, 0, 0], ["Cu", "1c", 0.5, 0.5, 0], ["Ga", "2e", 0, 0.5, 0.5]], "relaxed_in": "r²SCAN", "starting_structure": "a calculated one from the Open Quantum Materials Database"}, "values": {"plasma_frequency_eV": 4.82, "rms_fermi_velocity_1e5_m_per_s": 5.74, "resistivity_times_mean_free_path_1e-16_ohm_m2": 13.4, "lowest_plasma_frequency_eV": 4.54, "highest_plasma_frequency_eV": 5.32, "resistivity_times_mean_free_path_along_best_axis_1e-16_ohm_m2": 10.4, "resistivity_times_mean_free_path_along_worst_axis_1e-16_ohm_m2": 15.6}, "ground_state": {"method": "r²SCAN", "program": "dft", "energy_above_hull_meV_per_atom": 0, "magnetic_order": "none"}, "notes_on_the_results": {"notes": ["The plasma frequency is 4.54 eV in the ab plane and 5.32 along c, with a root mean square of 4.82. On their own k-mesh, these sums have 0.38 states per eV and atom at the Fermi level.", "The resistivity times λ is 15.6 × 10⁻¹⁶ Ω m² in the ab plane and 10.4 along c, with a harmonic mean of 13.4."]}, "run_times": {"this_property": ["r²SCAN single point with band energies, 3 runs (4 atoms, 700 k-points): from 8 s (bands at 129 k-points) to 12 s (bands at 320 k-points) on 4 vCPUs (AMD EPYC), summing to 29 s.", "BoltzTraP2, band interpolation and Boltzmann transport, 2 runs (4 atoms, 3 bands): 6 s (129 irreducible k-points) and 7 s (320 irreducible k-points) on 4 vCPUs (AMD EPYC).", "Together these used 2.8 vCPU-minutes."]}}